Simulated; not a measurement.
{"formula": "RbPtPaSe3", "space_group": "Cmcm", "property": "magnetic ground state among collinear orders", "method": {"name": "r²SCAN+rVV10", "program": "dft", "known_error": "On compounds of Ce, Yb and the actinides in our tests, it told rightly whether a magnet has a net moment or is an antiferromagnet in 29 of 41, and gave moments to 30 of 43 that have no magnetic order. Its competing phases and elements may have used any of our builds. Put on one zero, their energies agreed within 0.13 meV per atom in nine of ten, but about one magnetic run in fifty ended in another state."}, "notes": ["The values leave out spin–orbit coupling.", "Few compounds of Pa have been made, so a missing competing phase is likelier than usual.", "The ground state's two gaps alone don't show whether spin–orbit coupling has inverted the bands.", "With spin–orbit coupling a gap in r²SCAN+rVV10 is usually too narrow, unless the bands are inverted, so it needn't be nearer the real one than the gap without."], "caution": "Some of these results are doubtful; see the notes after them.", "values": {"magnetic_order": "none", "kind_of_order_is_decided_in_this_method": true, "net_moment_μB_per_formula_unit": 0.0}, "structure": {"cell": {"a": 4.059, "b": 15.236, "c": 10.317}, "sites": [["Rb", "4c", 0, 0.2501, 0.25], ["Pt", "4c", 0, 0.5288, 0.25], ["Pa", "4a", 0, 0, 0], ["Se", "4c", 0, 0.9285, 0.25], ["Se", "8f", 0, 0.3735, 0.5519]], "relaxed_in": "r²SCAN+rVV10", "starting_structure": "a calculated one from the Alexandria database"}, "ground_state": {"method": "r²SCAN+rVV10", "program": "dft", "energy_above_hull_meV_per_atom": 10}, "notes_on_the_results": {"notes": ["No moments survive from a start with parallel spins.", "In r²SCAN+rVV10, a gap as narrow as this crystal's is often half the real one, or less."]}}